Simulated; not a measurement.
{"material": "amorphous Y₀.₆Nb₀.₄O₁.₉ on GaAs", "family": "amorphous insulators on silicon, germanium and other cubic channels", "design": {"channel": "GaAs", "host": "Y", "guest": "Nb", "share": 0.4, "nitrogen": 0}, "what": "band alignment of amorphous Y₀.₆Nb₀.₄O₁.₉ and GaAs(001), as the mean of 10 stacks", "method": "A stack is periodic, with two abrupt interfaces on GaAs(001), and has no native oxide, interlayer, hydrogen or fixed charge. Both of the channel's faces end in Ga. The insulator has just enough extra anions to take the electrons of the faces' cut bonds. The insulator was melted and quenched between the faces by the learned potential PET-MAD, with every mass set to 25 u, under restraints that keep the channel whole, its back bonds free of anions, the anions apart and the film unpolarised. Then r²SCAN relaxed it for up to about eight steps at one k-point, with the channel's inner planes held, and lined up the two sides by the potentials at their atoms. The insulator's edges are medians over 6 cells of the glass alone, which PET-MAD quenched and r²SCAN relaxed. They are from PBE0 with 1/ε∞ of exact exchange, in one snapshot of PET-MAD's zero-point and 300 K vibrations. The channel's edges are HSE06's at r²SCAN's lattice, with the valence edge raised as spin–orbit coupling raises r²SCAN's. The code is our DFT code, but for the channel's lattice and spin–orbit shift and the glass's ε∞, which are VASP's. The optical permittivity is from r²SCAN in VASP.", "check_against_measurements": {"summary": "This method failed its check, against internal photoemission from one group on 12 channels and photoemission from seven groups on silicon. Between channels, a change in the insulator's conduction edge over the channel's valence edge was 0.68 eV off (root mean square), where 0.5 was allowed and predicting no change gives 0.70. A change of insulator was 0.69 eV off for electrons, against 0.64, and 0.87 for holes, against 0.92. Without silica, both were about twice as far off as predicting no change. Against internal photoemission, the conduction edges of insulators other than silica lay 0.5 eV too low on silicon, on average, and 0.5 eV too high on germanium. Barriers for holes were 0.7 eV too high on average, and Al₂O₃'s and HfO₂'s on silicon 0.9 to 2.3 eV too high. Nine of the alloy channels weren't compared, SiGe among them. The channel's gap, which the barrier for electrons subtracts, is unchecked, as are the density, the permittivity and the bonds.", "properties": {}}, "caveats": ["The potential feels no long-range field, and it sets where the ions near the interface end up, and so the interface's dipole. Melting eight pairs again in r²SCAN moved their mean barriers by up to 0.7 eV, and the standard errors leave that out.", "A stack has a gap if r²SCAN gives it over 0.3 eV at its one k-point. The others are averaged in, and the mean is unsound if they are the majority.", "By our own rule, a cell is partly crystallised if its cations' strongest Bragg peak is over half a perfect crystal's. Glassy ones have 0.15 to 0.4 of it, and some lie between.", "The hybrid's gaps of these glasses can miss those of real films by about 2 eV either way. Silica's is 9.9 eV against a measured 8.9 (Afanas'ev and Stesmans, 2000)."], "percent_of_stacks_with_a_gap": 100.0, "channel_gap_ev": 1.231, "values": {"electron_barrier_ev": 1.422, "hole_barrier_ev": 3.033, "insulator_gap_ev": 5.686, "density_g_cm3": 4.662, "optical_permittivity": 3.88}, "standard_errors_of_sampling": {"electron_barrier_ev": 0.111, "hole_barrier_ev": 0.121, "insulator_gap_ev": 0.147, "density_g_cm3": 0.08, "optical_permittivity": 0.054}, "standard_deviation_between_stacks_ev": 0.275, "with_the_glass_edges_from": {"r2scan": {"electron_barrier_ev": 0.742, "hole_barrier_ev": 2.01}, "hse06": {"electron_barrier_ev": 1.1, "hole_barrier_ev": 2.727}, "dielectric_dependent_pbe0_at_rest": {"electron_barrier_ev": 1.479, "hole_barrier_ev": 3.164}}, "partly_crystallised_but_counted_with_the_rest": {"stacks": "0 of 10", "cells_of_the_glass": "0 of 6"}, "definitions": "The barrier for holes is the channel's valence edge less the insulator's, and that for electrons is the insulator's conduction edge less the channel's. By our own rule, the glass's valence edge passes over one filled level for every 20 anions, which in oxides usually puts it 0.2 to 0.7 eV under the highest, and with nitrogen can put it further. Its conduction edge passes over up to as many empty levels that are spread over fewer than ten atoms.", "run_times": ["r²SCAN and HSE06 on the channel's crystal in our DFT code (8 atoms): 46 s on 16 vCPUs (Intel Xeon).", "melt, quench and vibrations of the glass with PET-MAD, 6 runs (99 atoms): 999 to 1,893 s each on 4 vCPUs (AMD EPYC, Intel Xeon).", "r²SCAN relaxation of the glass in our DFT code, 6 runs (99 atoms): 93 to 601 s each on 16 vCPUs (AMD EPYC, Intel Xeon).", "levels of the glass in our DFT code, once with HSE06 and twice with dielectric-dependent PBE0, 6 runs (99 atoms): 321 to 788 s each on 16 vCPUs (AMD EPYC, Intel Xeon).", "melt and quench of the insulator on the channel with PET-MAD, 10 runs (222 atoms): 497 to 1,052 s each on 16 vCPUs (AMD EPYC, Intel Xeon).", "r²SCAN relaxation of the stack in our DFT code, 10 runs (222 atoms): 207 to 585 s each on 16 vCPUs (AMD EPYC, Intel Xeon)."]}